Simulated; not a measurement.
{"formula": "TiCoPdGa", "space_group": "F-43m", "property": "optical response and colour of a metal", "method": {"name": "r²SCAN", "program": "dft", "known_error": "In our tests on 21 metals, its reflectance near 633 nm missed the measured one by 4 percentage points in the median, but by 19 to 28 in copper, TiN and AuAl₂, and in an earlier test by 38 in VN."}, "notes": ["The spectrum is that of independent particles, without local fields or spin–orbit coupling. The free electrons' damping isn't calculated, but taken as 0.1 eV. The transitions between bands are smeared by 0.1 eV, and their lifetimes, which would smooth peaks and dips, are left out.", "A reflectance is a flat surface's at normal incidence, and the colour is that of its mirror reflection in daylight. They and ε are means over polarisations. The film is free-standing and has that mean ε, and the sunlight is AM1.5G. The sphere is far smaller than the wavelength, and a value for a range is a mean over photon energy. The dip is the lowest clear local minimum from 390 to 750 nm, and its place is only rough.", "These are the figures of the magnetic order that is given, and can change much with that order. The plasma energy and colour can be far off if the moments are false. Its magnetic order, with its orbitals, has less symmetry than the structure, and so adds to any difference between polarisations. Domains, or warmth, would average that part out.", "The lowest plasmon is taken as the first energy at which ε₁ rises through zero with an ε₂ under 2, or under 5 if that zero is sharp. The strongest peak of energy loss can lie far higher. Over 8 eV ε₁ often grazes zero, so the plasmon can be many eV wide, and another zero could have counted. Its energy hasn't been tested against measurement.", "The remaining notes are on the crystal's structure and ground state.", "r²SCAN puts the magnetic metals Cr, Fe and Co too low in energy beside many of their compounds, so one that has been made can seem unstable, most of all where that element is among its competing phases.", "r²SCAN can give a metal moments that are too large, or that the real one lacks, and can choose the wrong order."], "caution": "The crystal's structure or ground state is in some doubt; see the notes after the results.", "values": {"unscreened_plasma_energy_of_free_electrons_eV": 3.1, "lowest_plasmon_eV": 14.81, "interband_onset_eV": null, "reflectance_percent": {"450 nm": 47, "550 nm": 50, "633 nm": 48, "650 nm": 47}, "permittivity_at_633_nm": {"ε1": 13, "ε2": 18}, "dip_in_reflectance": {"wavelength_nm": 700, "reflectance_percent": 45}, "interband_ε2": {"0.5 eV": 8.5, "0.75 eV": 31, "1 eV": 32, "1.25 eV": 21, "1.5 eV": 20, "2 eV": 19, "3 eV": 19, "5 eV": 12}, "colour_CIELAB": {"L*": 76, "a*": -1, "b*": 2, "C*": 2}, "sunlight_absorbed_by_an_opaque_piece_percent": 50, "daylight_through_a_10_nm_film_percent": 21, "width_of_hyperbolic_range_eV": null, "absorption_of_a_small_sphere_in_water_um2_per_um3": {"400 to 700 nm": 10, "700 to 1350 nm": 5.0}, "mean_interband_ε2_from_800_to_2500_nm": 24}, "structure": {"cell": {"a": 6.053}, "sites": [["Ti", "4a", 0, 0, 0], ["Co", "4c", 0.25, 0.25, 0.25], ["Pd", "4d", 0.75, 0.75, 0.75], ["Ga", "4b", 0.5, 0.5, 0.5]], "relaxed_in": "r²SCAN", "starting_structure": "a calculated one from the Open Quantum Materials Database"}, "ground_state": {"method": "r²SCAN", "program": "dft", "energy_above_hull_meV_per_atom": 37, "magnetic_order": "antiferromagnetic"}, "notes_on_the_results": {"notes": ["The mean ε₁ first rises through zero at 0.50 eV, but with an ε₂ of 16 that is too damped to count as a plasmon. The lowest zero that is sharp, or has little loss, is the plasmon at 14.81 eV.", "Up to 8 eV, the mean ε₂ of the transitions between bands has local peaks of 40 at 0.9 eV and 21 at 2.2 eV. It is already over 1 at 0.3 eV, the lowest energy that is looked at, so no onset is given. A clear window, in which it stays under 1 just above the plasmon, is looked for only where the plasmon lies under 5 eV.", "At 633 nm, depending on the polarisation, the reflectance runs from 46 to 49%, a contrast of 3 points.", "The absorption of a small sphere of it in water has no strong, clear peak between 0.5 and 5 eV, but rises to 43 μm² per μm³ by 5 eV. The sphere's plasmon needs ε₁ near −3.5 and a small ε₂.", "From 3.85 eV to 3.95 eV, ε₁ is negative for one polarisation and positive for another, and that is the widest of several such stretches. But to count as hyperbolic it has to be larger in size than ε₂ in both, and no such range is 0.05 eV wide. Within that stretch it comes nearest at 3.91 eV, where ε is −0.23 + 16i along c and 0.26 + 16i along b.", "The order of its spins splits polarisations that the structure makes alike, so its contrast between polarisations and any hyperbolic range may owe something to that order, and aren't given as values.", "The remaining notes are on the crystal's structure and ground state.", "In its magnetic order, a distortion strains the crystal by up to 0.4%, which is averaged out in the structure that is given."]}, "run_times": {"this_property": ["r²SCAN single point with independent-particle optics (8 atoms, 2,048 k-points, 127 bands, k·p interpolation between the k-points, spin-polarised): 3.4 min on 16 vCPUs (Intel Xeon)."]}}